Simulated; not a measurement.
{"formula": "AgSeS5", "space_group": "P-1", "property": "relaxed structure and formation energy", "method": {"name": "r²SCAN+rVV10", "program": "dft", "known_error": "On crystals of molecules or chains in our tests, it missed measured formation enthalpies by 0.07 eV per atom and volumes by 3% on average. Its competing phases and elements may have used any of our builds. Put on one zero, their energies agreed within 0.13 meV per atom in nine of ten, but about one magnetic run in fifty ended in another state."}, "notes": ["DFT took every step of the relaxation. No distortion of lower symmetry was looked for, except any that an order of spins or orbitals brings, so the crystal may be unstable against one.", "The hull is built from a list of measured and predicted phases of these elements, in the same method. Most of those were relaxed by a learned potential and then loosely by DFT, which in a few left the potential's cell as it was.", "In our tests the cohesive energies of 22 transition metals missed by 0.4 eV per atom on average, and a compound carries its elements' errors in proportion.", "A label such as Ag1 counts that element's sites, in the structure's order.", "The formation energy is relative to fcc Ag, trigonal Se and orthorhombic S₈.", "Our list of phases has no other structure of this formula, so none was compared.", "r²SCAN+rVV10 puts Cu's and Ag's filled d levels too high, so such a compound's gap is typically 0.6 to 1.1 eV too narrow, and can close."], "caution": "Some of these results are doubtful; see the notes after them.", "values": {"formation_energy_eV_per_atom": 0.081, "energy_above_hull_meV_per_atom": 120, "cohesive_energy_eV_per_atom": 2.96, "band_gap_eV": 0.58, "gap_is_direct": true, "least_direct_gap_eV": 0.58, "density_g_per_cm3": 3.2, "volume_Å3_per_atom": 25.72, "magnetic_order": "none", "dimensions_of_bonding": 1, "is_polar": false, "nearest_neighbours_Å": {"S–S": 2.02, "Se–S": 2.25, "Ag–S": 2.43, "Ag–Se": 2.55}, "neighbours": {"Ag1": "4 S (2 at 2.43 and 2 at 3.17 Å) and 2 Se at 2.55 Å [4 more S at 3.69 to 3.79 Å]", "Ag2": "2 Se at 2.58 Å (180° apart) and 4 S (2 at 2.91 and 2 at 3.20 Å) [2 more S at 3.68 Å]", "Se": "1 S at 2.25 Å and 2 Ag at 2.55 and 2.58 Å", "S1": "1 S at 2.03 Å and 1 Se at 2.25 Å (S–S–Se 103°)", "S2": "2 S at 2.06 and 2.08 Å (106° apart)", "S3": "1 S at 2.02 Å and 1 Ag at 2.43 Å (S–S–Ag 116°)", "S4": "2 S at 2.03 and 2.06 Å (105° apart) and 1 Ag at 3.20 Å", "S5": "2 S at 2.02 and 2.08 Å (107° apart) and 2 Ag at 2.91 and 3.17 Å"}, "lowest_mixture_of_other_formulas": [{"formula": "AgS2", "space_group": "Pa-3", "share_of_atoms": 0.429, "formation_energy_eV_per_atom": -0.093, "structure_is_by_analogy": true}, {"formula": "S", "share_of_atoms": 0.429}, {"formula": "Se", "share_of_atoms": 0.143}], "energy_above_that_mixture_meV_per_atom": 120}, "structure": {"cell": {"a": 5.549, "b": 7.191, "c": 10.143, "alpha": 113.85, "beta": 99.77, "gamma": 94.29}, "sites": [["Ag", "1a", 0, 0, 0], ["Ag", "1e", 0.5, 0.5, 0], ["Se", "2i", 0.0684, 0.2748, 0.9052], ["S", "2i", 0.0965, 0.0769, 0.673], ["S", "2i", 0.2879, 0.4654, 0.6116], ["S", "2i", 0.3899, 0.0714, 0.1763], ["S", "2i", 0.4048, 0.2236, 0.6512], ["S", "2i", 0.3462, 0.714, 0.818]], "relaxed_in": "r²SCAN+rVV10", "before_relaxation": {"source": "a calculated one from the Alexandria database", "space_group": "P-1", "cell": {"a": 6.342, "b": 7.216, "c": 10.524, "alpha": 106.3, "beta": 103.66, "gamma": 99.38}, "sites": [["Ag", "1a", 0, 0, 0], ["Ag", "1e", 0.5, 0.5, 0], ["Se", "2i", 0.0802, 0.296, 0.9118], ["S", "2i", 0.0814, 0.1296, 0.694], ["S", "2i", 0.3202, 0.522, 0.6322], ["S", "2i", 0.3719, 0.0285, 0.1539], ["S", "2i", 0.3747, 0.2702, 0.6788], ["S", "2i", 0.378, 0.7423, 0.825]]}}, "notes_on_the_results": {"notes": ["With a gap as narrow as this crystal's, r²SCAN+rVV10 can put the wrong valley lowest, as it does in Ge.", "The crystal's relaxation moved far from the starting structure.", "Through its 4 S, each Ag shares corners with 2 Ag (Ag–S–Ag 101°). That count leaves out Se.", "The strongest bonds, judged by their lengths, form chains, and the shortest contact between those is Ag–S at 3.17 Å.", "Started from a learned potential's guess instead, DFT relaxes the crystal into another form, which isn't clearly lower.", "No moments survive from a start with parallel spins.", "The band gap is direct, at the zone-boundary point k = (0.5, 0, −0.5). The conduction bands are as low at a point near k = (0.35, 0.12, −0.59), to within 0.01 eV. Here k is in the reciprocal axes of the conventional cell."]}, "run_times": {"relaxation_and_ground_state": ["The learned potential PET-MAD, first guess at the structure, which DFT may not use (14 atoms): 12 s on 4 vCPUs (AMD EPYC).", "r²SCAN+rVV10 single point, 5 runs (14 atoms): from 8 s (24 k-points, spin-polarised) to 12 s (160 k-points) on 16 vCPUs (AMD EPYC), summing to 51 s.", "r²SCAN+rVV10 relaxation, 7 runs (14 atoms): from 11 s (140 k-points, 2 steps) to 29 s (72 k-points, 8 steps) on 16 vCPUs (AMD EPYC), summing to 2.2 min.", "r²SCAN+rVV10 single point with band energies, 2 runs (14 atoms, 72 k-points): 11 s (bands at 45 k-points) and 12 s (bands at 216 k-points) on 16 vCPUs (AMD EPYC).", "Together these used 56 vCPU-minutes."]}}